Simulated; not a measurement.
{"formula": "U2N2Se", "space_group": "P-3m1", "property": "optical response and colour of a metal", "method": {"name": "r²SCAN", "program": "dft", "known_error": "In our tests on 21 metals, its reflectance near 633 nm missed the measured one by 4 percentage points in the median, but by 19 to 28 in copper, TiN and AuAl₂, and in an earlier test by 38 in VN."}, "notes": ["The spectrum is that of independent particles, without local fields or spin–orbit coupling. The free electrons' damping isn't calculated, but taken as 0.1 eV. The transitions between bands are smeared by 0.1 eV, and their lifetimes, which would smooth peaks and dips, are left out.", "A reflectance is a flat surface's at normal incidence, and the colour is that of its mirror reflection in daylight. They and ε are means over polarisations. The film is free-standing and has that mean ε, and the sunlight is AM1.5G. The sphere is far smaller than the wavelength, and a value for a range is a mean over photon energy. The dip is the lowest clear local minimum from 390 to 750 nm, and its place is only rough.", "These are the figures of the magnetic order that is given, and can change much with that order. The plasma energy and colour can be far off if the moments are false. Correlation, which makes the electrons of a narrow f band heavier, is left out, so the real plasma energies are probably lower. r²SCAN misplaces the f levels of uranium, so the transitions from or to them are unreliable.", "The lowest plasmon is taken as the first energy at which ε₁ rises through zero with an ε₂ under 2, or under 5 if that zero is sharp. The strongest peak of energy loss can lie far higher. Over 8 eV ε₁ often grazes zero, so the plasmon can be many eV wide, and another zero could have counted. Its energy hasn't been tested against measurement.", "The remaining notes are on the crystal's structure and ground state.", "A partly filled 5f shell has several states in r²SCAN, and a calculation can end in one that is up to 0.1 eV per atom above the lowest, with another gap and another ranking of the magnetic orders. In our tests, r²SCAN's volumes for metals with moments on uranium ran from 4% too small to 7% too large. In our tests against measurement, r²SCAN bound U₂N₃ too strongly, by 0.12 to 0.15 eV per atom, though it had UN's formation energy right.", "DFT can miss strong correlation in the 5f bands of uranium, so the real states at the Fermi level may be quite different.", "r²SCAN can give a metal moments that are too large, or that the real one lacks, and can choose the wrong order."], "caution": "The crystal's structure or ground state is in some doubt; see the notes after the results.", "values": {"unscreened_plasma_energy_of_free_electrons_eV": 0.95, "least_unscreened_plasma_energy_over_polarisations_eV": 0.18, "polarisation_of_plasmon_and_onset": "across c", "lowest_plasmon_eV": 13.99, "interband_onset_eV": null, "reflectance_percent": {"450 nm": 27, "550 nm": 25, "633 nm": 29, "650 nm": 31}, "permittivity_at_633_nm": {"ε1": 5.6, "ε2": 6.7}, "dip_in_reflectance": {"wavelength_nm": 500, "reflectance_percent": 24}, "interband_ε2": {"0.5 eV": 18, "0.75 eV": 12, "1 eV": 12, "1.25 eV": 8.3, "1.5 eV": 6.0, "2 eV": 6.3, "3 eV": 5.8, "5 eV": 6.3}, "colour_CIELAB": {"L*": 58, "a*": 5, "b*": -1, "C*": 6}, "sunlight_absorbed_by_an_opaque_piece_percent": 68, "daylight_through_a_10_nm_film_percent": 57, "width_of_hyperbolic_range_eV": 0.0, "absorption_of_a_small_sphere_in_water_um2_per_um3": {"400 to 700 nm": 9.1, "700 to 1350 nm": 6.9}, "mean_interband_ε2_from_800_to_2500_nm": 11}, "structure": {"cell": {"a": 3.841, "c": 7.009}, "sites": [["U", "2d", "1/3", "2/3", 0.2975], ["N", "2d", "1/3", "2/3", 0.6263], ["Se", "1a", 0, 0, 0]], "relaxed_in": "r²SCAN", "starting_structure": "a calculated one from the Materials Project"}, "ground_state": {"method": "r²SCAN", "program": "dft", "energy_above_hull_meV_per_atom": 0, "magnetic_order": "antiferromagnetic"}, "notes_on_the_results": {"notes": ["The DFT code found the electrons' ground state again for the spectrum, with its own PAW datasets, at the structure that an earlier build had relaxed. The spectrum's ε₁ includes, at each photon energy, the part from the empty bands above those that are summed, and from the atoms' cores where their datasets allow that.", "The free electrons' plasma energy is 0.95 eV (1.2 across c and 0.2 along c). The plasmon is given for light polarised across c, where the crystal conducts best. That polarisation's ε₁ first rises through zero at 0.51 eV, but with an ε₂ of 17 that is too damped to count as a plasmon. The lowest zero that is sharp, or has little loss, is the plasmon at 13.99 eV.", "Up to 8 eV, the mean ε₂ of the transitions between bands has local peaks of 8.5 at 1.8 eV and 9.3 at 4.0 eV. For light polarised across c, the ε₂ of the transitions between bands is already over 1 at 0.3 eV, the lowest energy that is looked at, so no onset is given. A clear window, in which it stays under 1 just above the plasmon, is looked for only where the plasmon lies under 5 eV.", "Between 0.5 and 5 eV, a small sphere of it in water absorbs with its most prominent peak at 1.92 eV, where its cross-section for each volume is 11 μm² per μm³ and ε is 4.8 + 7.2i for the polarisation that absorbs most. By 5 eV that cross-section has risen further, to 38. The sphere's plasmon needs ε₁ near −3.5 and a small ε₂.", "From 0.3 eV, the lowest energy that is looked at, to 0.50 eV, ε₁ is negative for one polarisation and positive for another. But to count as hyperbolic it has to be larger in size than ε₂ in both, and no such range is 0.05 eV wide. Within that stretch it comes nearest at 0.36 eV, where ε is −18 + 28i across c and 20 + 26i along c.", "ε₁ only grazes zero at the plasmon of 13.99 eV, so a small change in ε₁ would remove that crossing. At energies just above the plasmon it stays under 0.05, and it turns negative again at 14.12 eV. Its widest positive stretch after that is from 18.22 eV to the spectrum's end, at 24.00 eV.", "The remaining notes are on the crystal's structure and ground state.", "Learned potentials relaxed some other structures of this formula and put them higher, and DFT didn't calculate them, so one may still be lower.", "The ground state's moments on uranium are the spins alone, without the orbital moments that spin–orbit coupling brings. The real moments on uranium, and their order, may be quite different, and in many such metals they vanish."]}, "run_times": {"this_property": ["r²SCAN single point with independent-particle optics (10 atoms, 676 k-points, 103 empty bands, k·p interpolation between the k-points, spin-polarised): 1.7 min on 16 vCPUs (Intel Xeon)."]}}